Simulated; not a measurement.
{"formula": "LaPO4", "space_group": "I4_1/amd", "property": "orbital make-up of the electronic states", "method": {"name": "r²SCAN, with Löwdin's projections of the states", "program": "our DFT code", "known_error": "In our tests on 61 crystals, our DFT code and VASP agreed within 0.05 eV on a centre and 1 point on a share nine times in ten, but another choice of orbitals often changes a share by 10 to 60% of itself, and typically moves a centre by 0.1 eV, or by 0.3 for an early metal's d and 0.7 for a metal's p."}, "notes": ["Our DFT code projects the states on free atoms' orbitals, made orthogonal by Löwdin's method, and our own script averages over energy, so counts and shares are approximate.", "A shell's centre is the mean energy of the middle 80% of its filled states, over all its element's atoms, and its marks are the means around their 10% and 90% points. Its count includes its share of the bonds, so a formally empty shell has one too.", "What a shell has below the lowest energy that is counted, as in the 2s bands of N, O and F, is left out, so its count can be short.", "Energies are from the valence-band top, and states are counted down to −12 eV. A shell may have gaps between its marks, so its centre is a mean and needn't be a level. Weight in a distant band can pull a mark far out, and the centre too.", "The shares of the highest filled and the lowest empty state are means over any states that are degenerate with them. Those within 0.3 eV can differ, since a flatter band nearby can outweigh that state.", "The rest of the states lies in shells that aren't named, such as most elements' outer s, or in no orbital, as between the atoms. Most metals' empty p shells aren't projected on, so their neighbours' counts and shares take in part of that weight.", "The d shell of La is wide enough to take in part of the neighbours' states, so its weight in the filled states can be too high.", "The f shell of La is empty in the free atom, so its count is mixed in from other states, and its weight in the filled states depends much on the projection.", "r²SCAN puts the empty f levels of La too low, so their share of the lowest empty states can be too high.", "The remaining notes are on the crystal's structure and ground state.", "The gap in r²SCAN is typically 20 to 30% too narrow, by our tests."], "structure": {"origin_choice": 2, "cell": {"a": 7.233, "c": 6.326}, "sites": [["La", "4a", 0, 0.75, 0.125], ["P", "4b", 0, 0.25, 0.375], ["O", "16h", 0, 0.0811, 0.2255]], "relaxed_in": "r²SCAN", "starting_structure": "a calculated one from the Open Quantum Materials Database"}, "values": {"filled_shells": {"La 5d": {"electrons_per_atom": 1.1, "centre_eV": -3.09, "lower_mark_eV": -5.9, "upper_mark_eV": -0.9}, "La 4f": {"electrons_per_atom": 0.2, "centre_eV": -1.92, "lower_mark_eV": -5.1, "upper_mark_eV": -0.4}, "P 3p": {"electrons_per_atom": 1.0, "centre_eV": -4.76, "lower_mark_eV": -5.2, "upper_mark_eV": -3.2}, "O 2p": {"electrons_per_atom": 4.9, "centre_eV": -2.33, "lower_mark_eV": -5.4, "upper_mark_eV": -0.4}}, "shares_within_0.3_eV_of_the_valence_band_top_percent": {"O 2p": 97, "La 4f": 1, "La 5d": 1, "the rest": 2}, "shares_within_0.3_eV_of_the_conduction_band_bottom_percent": {"La 4f": 93, "La 5d": 5, "O 2p": 1, "the rest": 1}, "shares_of_the_highest_filled_state_percent": {"O 2p": 99, "the rest": 1}, "shares_of_the_lowest_empty_state_percent": {"La 4f": 79, "La 5d": 12, "the rest": 9}}, "ground_state": {"method": "r²SCAN", "program": "our DFT code", "energy_above_hull_meV_per_atom": 42, "magnetic_order": "none"}, "notes_on_the_results": {"notes": ["The remaining notes are on the crystal's structure and ground state.", "The crystal lies 42 meV per atom above another structure of this formula, a measured one (COD 9001647) in space group P2_1/c."]}, "run_times": {"this_property": ["Our DFT code, r²SCAN single point with density of states (12 atoms, 6×6×6 k-mesh, 12×12×12 k-mesh for the density of states): 13 s on 16 vCPUs (AMD EPYC)."]}}